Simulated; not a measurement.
{"formula": "Y3CoNi8", "space_group": "R-3m", "property": "Bader charges", "method": {"name": "r²SCAN, with Bader's analysis of the density", "program": "our DFT code", "known_error": "In our tests on over 100 crystals, our DFT code's and VASP's mean charges of an element differed by 0.01 e in the median, and by about 0.3 e at most, in perchlorates, where our DFT code's match a calculation with all the electrons."}, "notes": ["Sites are numbered by element in the order of the structure's list, and are given only where an element's atoms differ by 0.05 e or more.", "A Bader charge is not an oxidation state: in a salt it's usually smaller, and in an alloy it also counts how the atoms share the space.", "Our own script averages the atoms' charges, and gives any maximum of the density on a bond between two like atoms of a non-metal or metalloid to those atoms.", "Electrons between the atoms, as in an electride, count as an atom's unless the density has a maximum there.", "The remaining notes are on the crystal's structure and ground state.", "r²SCAN puts the magnetic metals Cr, Fe and Co too low in energy beside many of their compounds, so one that has been made can seem unstable, most of all where that element is among its competing phases.", "r²SCAN can give a metal moments that are too large, or that the real one lacks, and can choose the wrong order."], "caution": "The crystal's structure or ground state is in some doubt; see the notes after the results.", "structure": {"cell": {"a": 4.919, "c": 24.32}, "sites": [["Y", "3a", 0, 0, 0], ["Y", "6c", 0, 0, 0.1388], ["Co", "3b", 0, 0, 0.5], ["Ni", "6c", 0, 0, 0.333], ["Ni", "18h", 0.1664, 0.8336, 0.4146]], "relaxed_in": "r²SCAN", "starting_structure": "a calculated one from the Open Quantum Materials Database"}, "values": {"mean_charges_e": {"Y": 1.57, "Co": -0.55, "Ni": -0.52}, "charges_of_unlike_sites_e": {"Y1": 1.69, "Y2": 1.51, "Ni1": -0.37, "Ni2": -0.57}, "mean_basin_volumes_Å3": {"Y": 14.3, "Co": 14.9, "Ni": 14.0}}, "ground_state": {"method": "r²SCAN", "program": "our DFT code", "energy_above_hull_meV_per_atom": 31, "magnetic_order": "ferromagnetic", "kind_of_order_is_decided_in_this_method": false}, "notes_on_the_results": {"notes": ["The remaining notes are on the crystal's structure and ground state.", "The magnetic order is undecided, since the lowest states are too close to rank with confidence."]}, "run_times": {"this_property": ["Our DFT code, r²SCAN single point with Bader charges (12 atoms, 512 k-points, spin-polarised): 65 s on 16 vCPUs (Intel Xeon)."]}}